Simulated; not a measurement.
{"property": "core-level binding energies and their shifts (XPS)", "surface": "hydroxylated β-Ga₂O₃(010), with 5.8 terminal OH and 5.8 bridging OH per nm²", "species": "What this step leaves on the surface.", "step": "Surface group's replacement, on hydroxylated β-Ga₂O₃(010), with 5.8 terminal OH and 5.8 bridging OH per nm²: HCOOH replaces a surface OH with O₂CH, releasing H₂O", "equation": "OH* + HCOOH → O₂CH* + H₂O", "notation": "A star marks what is bound to the surface.", "molecules": ["HCOOH, formic acid", "H₂O, water"], "structure_from": "r²SCAN+rVV10 in our DFT code relaxed it, after a search with a learned potential. In that functional the step's energy is -0.57 eV, where a negative one is downhill. That doesn't show that the step occurs, and the product may have lower forms.", "series": ["Core levels after a step on several surfaces: HCOOH replaces a surface OH with O₂CH, releasing H₂O, changing the surface", "Core levels after a step on hydroxylated β-Ga₂O₃(010), with 5.8 terminal OH and 5.8 bridging OH per nm²: HY replaces a surface OH with Y, releasing H₂O, changing the molecule HY"], "slab": "The slab was cut from the bulk crystal, with 6 planes, of which the lowest 2 are held. Water was split on it, at places that were sought with the learned potential PET-MAD and ranked in r²SCAN+rVV10. Its back has the same ending, which is held too. Here its cell has 89 O, 48 Ga, 32 H and C in all, on 1.37 nm², which makes 0.73 of the added species per nm². The clean face is metastable, as a rearranged form of a slab of 168 atoms lies about 0.9 eV lower in r²SCAN+rVV10.", "definition": "A binding energy is the energy that takes one electron out of that atom's core shell, with the other electrons relaxed and the nuclei held, as in the main line of an X-ray photoelectron spectrum (XPS). It counts from the clean face's vacuum level, with the substrate's own lines held where they are on the clean face, as spectra are aligned in practice. A measured spectrum counts from the sample's Fermi level, and so lies several eV lower, so it's the distances between the lines here, the substrate's included, that compare with one. A shift is this line less the other, so that a positive one is a higher binding energy. Its initial-state part is the change in the depth of the shell's Kohn–Sham level without a hole, and its final-state part is the rest, which is negative where the hole is better screened. Satellites, multiplets and vibrations are left out.", "method": "Plane-wave PAW DFT in VASP 6.6.1, in r²SCAN, HSE06 and PBEsol, all on that one structure, with a cutoff of 450 eV, real-space projectors, Gaussian smearing of 0.05 eV, the Γ point, and the Coulomb kernel cut off across the vacuum. The PAW files are O, Ga_d, H and C. Each energy is the difference of two self-consistent total energies, with and without the hole (ΔSCF). The hole is spherical and has no spin, and the rest of the core is frozen. The runs have no spin. The electron leaves the slab. Our own classical correction turns the thin slab, with a hole in every cell, into a thick solid with one hole. It treats the hole as a charge in a layered dielectric (after Komsa and Pasquarello, Phys. Rev. Lett. 110, 095505, 2013), whose permittivity is the slab's own answer to a field in r²SCAN. With a hole the bands' fillings are held, with few or no empty bands, so VASP's warnings of too few bands and of their order are expected. The energy is minimised until a step gains under 3 meV, or for at most 16 steps (twice, if those still gain over 30), in PBEsol from the ground state's orbitals, and then in each other functional from the last one's. That aims at the state which grows out of the ground state, though where the hole pulls an empty level down, electrons can drift into it. Charges are Bader's, from critic2, and count the hole's own. They're only a rough guide to a shift, since a hole makes its atom's basin swell, and the border between two atoms of one element moves easily. So a species' gain of Bader electrons overstates what the hole draws from the slab, most of all where its atom is bonded to the surface. A bond here is a distance within about 0.4 Å of the sum of two covalent radii.", "scale": "The calculation gives only differences, so each functional is made to match one measured line of each element, which no shift depends on: O 1s at 539.9 eV in H2O gas (as given by Ozaki et al., 2016); C 1s at 290.84 eV in CH4 gas (as given by Wang and Chong, 2025); Ga 2p3/2 at 1116.4 eV from the Fermi level in gallium (as given by the X-Ray Data Booklet), with HSE06 made to match r²SCAN on GaMe3 gas instead. ", "known_errors": "Our lab check was on OH, water and small molecules on oxides, half of them on TiO₂. r²SCAN missed 14 measured shifts between two lines of one element in one sample by 0.30 eV on average, or 11% of their mean size (HSE06 by 0.31 eV and PBEsol by 0.29 eV), and by 1.1 at most, and had the right sign in 14 of the 14 of 0.2 eV or more. It missed 4 distances between lines of unlike elements by 0.34 eV on average, or 0.16% (HSE06 by 0.26 eV and PBEsol by 0.53 eV), and by 0.5 at most. That met our own marks. It had no case like this one, with such a species on this sort of substrate, so these values' errors may be larger. The scale of Ga is set in a metallic crystal, and carries over to other materials less well. On such scales r²SCAN's binding energies of gases were off from measurements by -0.1 to +0.1 eV for Sn, -1.2 to -0.3 eV for Ti, -1.1 to -0.3 eV for Cr, +0.3 to +0.4 eV for Fe and +0.2 to +0.9 eV for Co (at most 0.3%), and no other element was tested. A distance between such a line and another element's has that error too, and shifts between like compounds should be surer. On the molecules by which we chose the PAW files, r²SCAN's shifts differed on average from those of all-electron PySCF, whose whole core relaxes, by 0.03 eV for O (2%; 8 molecules; 0.05 eV in the final-state part alone), 0.05 eV for C (1%; 10 molecules; 0.03 eV in the final-state part alone) and 0.04 eV for Ga (2%; 4 molecules; 0.29 eV in the final-state part alone). In tests on a few insulators and semiconductors, a line moved by 0.03 eV on average and 0.16 at most with the holes twice as far apart, at the same coverage (21 holes, in PBEsol); by 0.03 eV on average and 0.10 at most with a thicker slab (9 holes, in PBEsol); by 0.01 eV on average and 0.08 at most with a finer k-mesh (15 holes, in PBEsol); by 0.03 eV on average and 0.13 at most with a cutoff of 600 eV and exact projectors (9 holes, in r²SCAN). Between our thin slabs of one compound, the distance of the substrate's own lines from each other varies by up to about 0.4 eV (0.7 in SrTiO₃). No shift of a surface species from a free molecule was checked against measurements, and such a one also has the error of the face's vacuum level. The lines are for this coverage, and include the field of the species in the other cells. In three PBEsol tests outside metals, a quarter of the coverage moved a line by 0.14 to 0.37 eV, or 14 to 27% of the species' change to the vacuum level. A line also depends on its structure: bonds 0.02 Å shorter moved one molecule's Hf 4f by 0.22 eV.", "substrate": {"about": "Its own lines are of a hole on one atom near the clean slab's middle, which is only 6 Å under its outermost atoms, moved by their initial-state shifts to the mean of that element's atoms there.", "binding_energy_eV": {"Ga 2p3/2": {"r²SCAN": 1122.49, "HSE06": 1122.66, "PBEsol": 1122.23}, "O 1s": {"r²SCAN": 535.74, "HSE06": 535.76, "PBEsol": 535.77}}, "standard_deviation_of_those_atoms'_levels_in_r²SCAN_eV": {"Ga": 0.1, "O": 0.19}, "electronic_permittivity_in_the_slab's_middle_in_r²SCAN": 3.7, "change_of_the_vacuum_level_from_the_clean_face's_in_r²SCAN_eV": -0.03}, "lines": [{"line": "O 1s", "atom": "O1", "which_is": "O in CHO2, bonded to C, and to Ga of the surface", "atoms_like_it_with_itself": 2, "bond_lengths_ang": {"C": [1.25], "surface Ga": [2.12]}, "height_over_the_clean_face's_outermost_heavy_atom_ang": 0.1, "binding_energy_eV": {"r²SCAN": 537.31, "HSE06": 537.31, "PBEsol": 537.31}, "shifts": [{"from": "the substrate's own line", "eV": {"r²SCAN": 1.57, "HSE06": 1.55, "PBEsol": 1.54}, "initial-state_part_in_r²SCAN_eV": 0.57, "final-state_part_in_r²SCAN_eV": 1.0}, {"from": "free HCOOH's O bonded to C", "eV": {"r²SCAN": -1.57, "HSE06": -1.57, "PBEsol": -1.65}, "initial-state_part_in_r²SCAN_eV": 0.32, "final-state_part_in_r²SCAN_eV": -1.89}], "in_r²SCAN": {"bader_charge_without_and_with_the_hole_e": [-1.21, -0.69], "species'_gain_of_bader_electrons_with_the_hole": 0.19, "range_of_the_like_atoms'_initial-state_shifts_from_this_one_eV": [0.0, 0.14], "correction_for_the_hole's_images_already_included_eV": 2.54}}, {"line": "C 1s", "atom": "C2", "which_is": "C in CHO2, bonded to H and 2 O", "atoms_like_it_with_itself": 1, "bond_lengths_ang": {"H": [1.1], "O": [1.25, 1.27]}, "height_over_the_clean_face's_outermost_heavy_atom_ang": 0.5, "doubt": "Its energy was slow to settle, probably as electrons drifted into a level that the hole pulls down. So every functional's value may include some or all of that transfer, and a measured line may be split, or lie higher. ", "binding_energy_eV": {"r²SCAN": 293.88, "HSE06": 294.18, "PBEsol": 293.63}, "shifts": [{"from": "free HCOOH's C bonded to H and 2 O", "eV": {"r²SCAN": -1.85, "HSE06": -1.73, "PBEsol": -1.96}, "initial-state_part_in_r²SCAN_eV": -0.01, "final-state_part_in_r²SCAN_eV": -1.84}], "in_r²SCAN": {"bader_charge_without_and_with_the_hole_e": [1.62, 0.46], "species'_gain_of_bader_electrons_with_the_hole": 0.25, "correction_for_the_hole's_images_already_included_eV": 2.55}}, {"line": "Ga 2p3/2", "atom": "Ga3", "which_is": "surface Ga bonded to 4 O, and to 2 O of the species", "atoms_like_it_with_itself": 1, "bond_lengths_ang": {"O": [1.9, 1.92, 1.95, 1.99], "species O": [2.06, 2.12]}, "height_over_the_clean_face's_outermost_heavy_atom_ang": -1.9, "binding_energy_eV": {"r²SCAN": 1122.66, "HSE06": 1122.85, "PBEsol": 1122.4}, "shifts": [{"from": "the substrate's own line", "eV": {"r²SCAN": 0.18, "HSE06": 0.19, "PBEsol": 0.17}, "initial-state_part_in_r²SCAN_eV": -0.04, "final-state_part_in_r²SCAN_eV": 0.22}], "in_r²SCAN": {"bader_charge_without_and_with_the_hole_e": [1.98, 2.38], "correction_for_the_hole's_images_already_included_eV": 2.34}}], "agreement_of_the_functionals": {"shifts_whose_sign_they_agree_on": 4, "shifts_whose_sign_they_disagree_on": 0, "their_mean_span": "0.09 eV, or 7% of the shifts' mean size"}, "clean_face's_top_atoms'_binding_energies_in_r²SCAN_eV": ["O bonded to H and Ga, 0.2 Å deep: 536.30", "O bonded to H and Ga, 0.6 Å deep: 536.90", "Ga bonded to 4 O, 1.6 Å deep: 1122.52", "O bonded to H and 2 Ga, 1.7 Å deep: 536.92", "Ga bonded to 5 O, 1.9 Å deep: 1122.60", "Ga bonded to 6 O, 3.2 Å deep: 1122.49", "O bonded to 3 Ga, 1.9 Å deep: 535.66", "O bonded to 4 Ga, 3.3 Å deep: 535.92", "Ga bonded to 4 O, 3.4 Å deep: 1122.70"], "structure": {"about": "In Å, with z along the outward normal. The atoms with lines are numbered, and the rest of the species and the slab's nearest atoms follow.", "cell_ang": [[11.595, 0.0, 0.0], [-2.913, 11.854, 0.0], [0.0, 0.0, 24.0]], "atoms": ["O1 0.00 0.00 0.00", "C2 -1.15 -0.05 0.48", "Ga3 -0.91 0.02 -1.91", "O -2.17 -0.06 -0.28", "H -1.31 -0.08 1.57", "O -0.75 1.91 -1.94", "O -2.14 0.03 -3.39", "O -0.78 -1.93 -1.85", "O 0.49 0.12 -3.32", "H -3.39 -1.51 -1.07", "H -1.28 -2.43 -1.14", "O -3.78 -1.92 -1.86", "Ga 0.66 2.16 -3.27", "H 1.41 2.42 -1.02", "Ga -0.91 -0.01 -4.90", "O -3.85 2.03 -1.79", "H 2.55 -1.43 -1.14", "H 3.11 0.45 -0.14", "Ga -2.22 2.96 -1.72", "Ga -3.75 -0.81 -3.35", "Ga -0.73 -2.96 -3.38", "O 2.03 -1.95 -1.83", "O 1.95 2.07 -1.76", "H -4.39 2.36 -1.04", "Ga 2.03 -0.88 -3.36", "O -2.38 -3.51 -0.44", "O -0.69 1.97 -4.85", "O -0.74 -1.93 -4.90"]}, "run_times": ["the ground state of a slab in VASP, in PBEsol and then r²SCAN and then HSE06, with its answer to a field (170 atoms): 4,363 s on 16 vCPUs (AMD EPYC).", "a core hole of a slab in VASP, in PBEsol and then r²SCAN and then HSE06, 3 runs (170 atoms): 2,687 to 2,751 s each on 16 vCPUs (AMD EPYC, Intel Xeon)."]}